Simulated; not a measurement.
{"formula": "DyFeO3", "space_group": "Pnma", "property": "permittivity and refractive index", "units": {}, "notes": ["The starting structure is a measured one from the Crystallography Open Database, with 20 atoms in the primitive cell.", "Our PAW files hold the 4f electrons of Dy in the core, as those of a trivalent ion, so its 4f moments and levels are left out unless a method treats that shell by name.", "The ground states with a U are in r²SCAN+U (U = 2.5 eV on Fe) and PBE+U (U = 3.5 eV on Fe).", "Each ground state has the lowest of a few collinear magnetic orders, which needn't be the real crystal's.", "A method without structure_from relaxed the crystal itself. Its time sums all of its runs on this crystal, with any search of magnetic orders. A method with structure_from starts from that ground state, whose runs its time leaves out, and so does one with relaxed_again_from, which then relaxes the crystal by its own method. Runs on elements and free atoms, which many crystals share, are mostly left out too. Machines differ, so like runs' times can differ severalfold. K-points are counted before symmetry."], "calculated": {"GGAs": [{"method": "BLYP", "program": "dft", "structure_from": "BLYP", "calculation": "the dielectric response", "magnetic_order_of_its_ground_state": "antiferromagnetic", "qualified_as": {"refractive index": "of the electrons alone, at long wavelengths", "birefringence": "of the electrons alone, at long wavelengths; in size"}, "caution": "Some of these results are doubtful; see the notes after them.", "values": {"static permittivity": 65.8, "electronic permittivity": 11.9, "refractive index": 3.45, "birefringence": 0.206}, "details": {"static permittivity": "a mean over directions, with 68 along a, 71.6 along b and 57.8 along c of the calculated Pnma cell", "electronic permittivity": "a mean over directions, with 12.5 along a, 12 along b and 11.1 along c of the calculated Pnma cell", "refractive index": "a mean over directions, with 3.54 along a, 3.47 along b and 3.33 along c of the calculated Pnma cell"}, "vCPU_hours": 7.0, "longest_run": "BLYP DFPT Γ-point phonons, permittivity and Born charges with their ground state (20 atoms, 180 k-points, 960-point k-mesh for the field's response in a reduced basis, spin-polarised): 13 min on 32 vCPUs (AMD EPYC)", "notes_on_the_results": {"notes": ["In BLYP, whose gaps are usually too narrow, the least direct gap is only 0.54 eV, so the index and the figures that follow from it may be too large."]}}, {"method": "PBE", "program": "dft", "structure_from": "PBE", "calculation": "the dielectric response", "magnetic_order_of_its_ground_state": "antiferromagnetic", "qualified_as": {"refractive index": "of the electrons alone, at long wavelengths", "birefringence": "of the electrons alone, at long wavelengths; in size"}, "caution": "Some of these results are doubtful; see the notes after them.", "values": {"static permittivity": 53.0, "electronic permittivity": 11.6, "refractive index": 3.41, "birefringence": 0.213}, "details": {"static permittivity": "a mean over directions, with 55.4 along a, 55.5 along b and 48.3 along c of the calculated Pnma cell", "electronic permittivity": "a mean over directions, with 12.2 along a, 11.8 along b and 10.8 along c of the calculated Pnma cell", "refractive index": "a mean over directions, with 3.5 along a, 3.43 along b and 3.28 along c of the calculated Pnma cell"}, "vCPU_hours": 14, "longest_run": "PBE DFPT Γ-point phonons, permittivity and Born charges with their ground state (20 atoms, 180 k-points, 960-point k-mesh for the field's response in a reduced basis, spin-polarised): 52 min on 16 vCPUs (AMD EPYC)", "notes_on_the_results": {"notes": ["In PBE, whose gaps are usually too narrow, the least direct gap is only 0.57 eV, so the index and the figures that follow from it may be too large."]}}, {"method": "PBEsol", "program": "dft", "structure_from": "PBEsol", "calculation": "the dielectric response", "magnetic_order_of_its_ground_state": "antiferromagnetic", "qualified_as": {"refractive index": "of the electrons alone, at long wavelengths", "birefringence": "of the electrons alone, at long wavelengths; in size"}, "caution": "Some of these results are doubtful; see the notes after them.", "values": {"static permittivity": 56.3, "electronic permittivity": 15.3, "refractive index": 3.91, "birefringence": 0.406}, "details": {"static permittivity": "a mean over directions, with 62 along a, 59.3 along b and 47.6 along c of the calculated Pnma cell", "electronic permittivity": "a mean over directions, with 15.9 along a, 16.5 along b and 13.4 along c of the calculated Pnma cell", "refractive index": "a mean over directions, with 3.99 along a, 4.06 along b and 3.66 along c of the calculated Pnma cell"}, "vCPU_hours": 29, "longest_run": "PBEsol DFPT Γ-point phonons, permittivity and Born charges with their ground state (20 atoms, 200 k-points, 1,680-point k-mesh for the field's response in a reduced basis, spin-polarised): 55 min on 32 vCPUs (AMD EPYC)", "notes_on_the_results": {"notes": ["The k-mesh may be coarse for the vibrations. It wasn't refined further, since a small error in their forces would change the static permittivity by under 4%.", "In PBEsol, whose gaps are usually too narrow, the least direct gap is only 0.34 eV, so the index and the figures that follow from it may be too large."]}}, {"method": "revPBE", "program": "dft", "structure_from": "revPBE", "calculation": "the dielectric response", "magnetic_order_of_its_ground_state": "antiferromagnetic", "qualified_as": {"refractive index": "of the electrons alone, at long wavelengths", "birefringence": "of the electrons alone, at long wavelengths; in size"}, "caution": "Some of these results are doubtful; see the notes after them.", "values": {"static permittivity": 53.8, "electronic permittivity": 10.3, "refractive index": 3.2, "birefringence": 0.17}, "details": {"static permittivity": "a mean over directions, with 54.6 along a, 57.1 along b and 49.8 along c of the calculated Pnma cell", "electronic permittivity": "a mean over directions, with 10.9 along a, 10.2 along b and 9.76 along c of the calculated Pnma cell", "refractive index": "a mean over directions, with 3.29 along a, 3.19 along b and 3.12 along c of the calculated Pnma cell"}, "vCPU_hours": 21, "longest_run": "revPBE DFPT Γ-point phonons, permittivity and Born charges with their ground state (20 atoms, 180 k-points, 720-point k-mesh for the field's response in a reduced basis, spin-polarised): 79 min on 16 vCPUs (Intel Xeon)", "notes_on_the_results": {"notes": ["In revPBE, whose gaps are usually too narrow, the least direct gap is only 0.71 eV, so the index and the figures that follow from it may be too large."]}}, {"method": "RPBE", "program": "dft", "structure_from": "RPBE", "calculation": "the dielectric response", "magnetic_order_of_its_ground_state": "antiferromagnetic", "qualified_as": {"refractive index": "of the electrons alone, at long wavelengths", "birefringence": "of the electrons alone, at long wavelengths; in size"}, "caution": "Some of these results are doubtful; see the notes after them.", "values": {"static permittivity": 54.7, "electronic permittivity": 9.92, "refractive index": 3.15, "birefringence": 0.158}, "details": {"static permittivity": "a mean over directions, with 55 along a, 58.5 along b and 50.6 along c of the calculated Pnma cell", "electronic permittivity": "a mean over directions, with 10.5 along a, 9.79 along b and 9.49 along c of the calculated Pnma cell", "refractive index": "a mean over directions, with 3.24 along a, 3.13 along b and 3.08 along c of the calculated Pnma cell"}, "vCPU_hours": 21, "longest_run": "RPBE DFPT Γ-point phonons, permittivity and Born charges with their ground state (20 atoms, 180 k-points, 720-point k-mesh for the field's response in a reduced basis, spin-polarised): 78 min on 16 vCPUs (Intel Xeon)", "notes_on_the_results": {"notes": ["In RPBE, whose gaps are usually too narrow, the least direct gap is only 0.75 eV, so the index and the figures that follow from it may be too large."]}}], "GGAs with dispersion forces": [{"method": "PBE+D3", "program": "dft", "structure_from": "PBE+D3", "calculation": "the dielectric response", "magnetic_order_of_its_ground_state": "antiferromagnetic", "qualified_as": {"refractive index": "of the electrons alone, at long wavelengths", "birefringence": "of the electrons alone, at long wavelengths; in size"}, "caution": "Some of these results are doubtful; see the notes after them.", "values": {"static permittivity": 49.6, "electronic permittivity": 12.3, "refractive index": 3.51, "birefringence": 0.239}, "details": {"static permittivity": "a mean over directions, with 52.6 along a, 51.4 along b and 44.8 along c of the calculated Pnma cell", "electronic permittivity": "a mean over directions, with 13 along a, 12.7 along b and 11.3 along c of the calculated Pnma cell", "refractive index": "a mean over directions, with 3.6 along a, 3.57 along b and 3.36 along c of the calculated Pnma cell"}, "vCPU_hours": 17, "longest_run": "PBE+D3 DFPT Γ-point phonons, permittivity and Born charges with their ground state (20 atoms, 180 k-points, 1,152-point k-mesh for the field's response in a reduced basis, spin-polarised): 33 min on 32 vCPUs (Intel Xeon)", "notes_on_the_results": {"notes": ["In PBE+D3, whose gaps are usually too narrow, the least direct gap is only 0.52 eV, so the index and the figures that follow from it may be too large."]}}, {"method": "revPBE+D3", "program": "dft", "structure_from": "revPBE+D3", "calculation": "the dielectric response", "magnetic_order_of_its_ground_state": "antiferromagnetic", "qualified_as": {"refractive index": "of the electrons alone, at long wavelengths", "birefringence": "of the electrons alone, at long wavelengths; in size"}, "caution": "Some of these results are doubtful; see the notes after them.", "values": {"static permittivity": 45.9, "electronic permittivity": 11.2, "refractive index": 3.34, "birefringence": 0.206}, "details": {"static permittivity": "a mean over directions, with 47.8 along a, 47.4 along b and 42.4 along c of the calculated Pnma cell", "electronic permittivity": "a mean over directions, with 11.8 along a, 11.3 along b and 10.4 along c of the calculated Pnma cell", "refractive index": "a mean over directions, with 3.43 along a, 3.37 along b and 3.23 along c of the calculated Pnma cell"}, "vCPU_hours": 11, "longest_run": "revPBE+D3 DFPT Γ-point phonons, permittivity and Born charges with their ground state (20 atoms, 180 k-points, 960-point k-mesh for the field's response in a reduced basis, spin-polarised): 41 min on 16 vCPUs (AMD EPYC)", "notes_on_the_results": {"notes": ["In revPBE+D3, whose gaps are usually too narrow, the least direct gap is only 0.63 eV, so the index and the figures that follow from it may be too large."]}}], "meta-GGAs": [{"method": "r²SCAN+D3, with HSE06's ε∞", "program": "dft", "structure_from": "r²SCAN+D3", "calculation": "the dielectric response", "magnetic_order_of_its_ground_state": "antiferromagnetic", "values": {"static permittivity": 27.2}, "details": {"static permittivity": "a mean over directions, with 26.5 along a, 27.4 along b and 27.7 along c of the calculated Pnma cell"}, "vCPU_hours": 15, "longest_run": "r²SCAN+D3 finite-difference Γ-point phonons with their ground state (20 atoms, 72 k-points, spin-polarised): 10 min on 16 vCPUs (AMD EPYC)", "time_is_shared_with": ["HSE06"]}, {"method": "r²SCAN+D4, with HSE06's ε∞", "program": "dft", "structure_from": "r²SCAN+D4", "calculation": "the dielectric response", "magnetic_order_of_its_ground_state": "antiferromagnetic", "values": {"static permittivity": 27.6}, "details": {"static permittivity": "a mean over directions, with 26.8 along a, 27.9 along b and 28 along c of the calculated Pnma cell"}, "vCPU_hours": 16, "longest_run": "HSE06 DFPT permittivity and Born charges with their ground state (20 atoms, 24 k-points, spin-polarised): 8.7 min on 32 vCPUs (AMD EPYC)", "time_is_shared_with": ["HSE06"]}, {"method": "r²SCAN+rVV10, with HSE06's ε∞", "program": "dft", "structure_from": "r²SCAN+rVV10", "calculation": "the dielectric response", "magnetic_order_of_its_ground_state": "antiferromagnetic", "values": {"static permittivity": 26.8}, "details": {"static permittivity": "a mean over directions, with 26.2 along a, 26.9 along b and 27.3 along c of the calculated Pnma cell"}, "vCPU_hours": 20, "longest_run": "r²SCAN+rVV10 finite-difference Γ-point phonons with their ground state (20 atoms, 72 k-points, spin-polarised): 21 min on 16 vCPUs (Intel Xeon)", "time_is_shared_with": ["HSE06"]}, {"method": "r²SCAN, with HSE06's ε∞", "program": "dft", "structure_from": "r²SCAN", "calculation": "the dielectric response", "magnetic_order_of_its_ground_state": "antiferromagnetic", "values": {"static permittivity": 28.1}, "details": {"static permittivity": "a mean over directions, with 27.3 along a, 28.5 along b and 28.6 along c of the calculated Pnma cell"}, "vCPU_hours": 19, "longest_run": "r²SCAN finite-difference Γ-point phonons with their ground state (20 atoms, 72 k-points, spin-polarised): 12 min on 16 vCPUs (Intel Xeon)", "time_is_shared_with": ["HSE06"]}], "functionals with a Hubbard U": [{"method": "PBE+U", "program": "dft", "structure_from": "PBE+U", "calculation": "the dielectric response", "magnetic_order_of_its_ground_state": "antiferromagnetic", "qualified_as": {"refractive index": "of the electrons alone, at long wavelengths", "birefringence": "of the electrons alone, at long wavelengths; in size"}, "values": {"static permittivity": 28.9, "electronic permittivity": 6.29, "refractive index": 2.51, "birefringence": 0.0783}, "details": {"static permittivity": "a mean over directions, with 27.1 along a, 30.6 along b and 29 along c of the calculated Pnma cell", "electronic permittivity": "a mean over directions, with 6.5 along a, 6.11 along b and 6.25 along c of the calculated Pnma cell", "refractive index": "a mean over directions, with 2.55 along a, 2.47 along b and 2.5 along c of the calculated Pnma cell"}, "vCPU_hours": 3.7, "longest_run": "PBE+U DFPT Γ-point phonons, permittivity and Born charges with their ground state (20 atoms, 72 k-points, 288-point k-mesh for the field's response in a reduced basis, spin-polarised): 14 min on 16 vCPUs (AMD EPYC)"}, {"method": "r²SCAN+U, with HSE06's ε∞", "program": "dft", "structure_from": "r²SCAN+U", "calculation": "the dielectric response", "magnetic_order_of_its_ground_state": "antiferromagnetic", "values": {"static permittivity": 23.5}, "details": {"static permittivity": "a mean over directions, with 22 along a, 24.4 along b and 24.1 along c of the calculated Pnma cell"}, "vCPU_hours": 21, "longest_run": "HSE06 DFPT permittivity and Born charges with their ground state (20 atoms, 24 k-points, spin-polarised): 14 min on 32 vCPUs (Intel Xeon)", "time_is_shared_with": ["HSE06"]}], "hybrid functionals": [{"method": "B3LYP", "program": "dft", "structure_from": "B3LYP", "calculation": "the dielectric response", "magnetic_order_of_its_ground_state": "antiferromagnetic", "qualified_as": {"refractive index": "of the electrons alone, at long wavelengths", "birefringence": "of the electrons alone, at long wavelengths; in size"}, "values": {"static permittivity": 31.2, "electronic permittivity": 5.3, "refractive index": 2.3, "birefringence": 0.0592}, "details": {"static permittivity": "a mean over directions, with 29 along a, 33.5 along b and 31.1 along c of the calculated Pnma cell", "electronic permittivity": "a mean over directions, with 5.43 along a, 5.16 along b and 5.3 along c of the calculated Pnma cell", "refractive index": "a mean over directions, with 2.33 along a, 2.27 along b and 2.3 along c of the calculated Pnma cell"}, "vCPU_hours": 26, "longest_run": "B3LYP DFPT Γ-point phonons with their ground state (20 atoms, 24 k-points, spin-polarised): 33 min on 32 vCPUs (AMD EPYC)"}, {"method": "HSE06", "program": "dft", "structure_from": "r²SCAN+U", "calculation": "the dielectric response", "magnetic_order_of_its_ground_state": "antiferromagnetic", "qualified_as": {"electronic permittivity": "on the structure from r²SCAN+U", "refractive index": "on the structure from r²SCAN+U, of the electrons alone, at long wavelengths", "birefringence": "on the structure from r²SCAN+U, of the electrons alone, at long wavelengths; in size"}, "values": {"electronic permittivity": 4.98, "refractive index": 2.23, "birefringence": 0.0522}, "details": {"electronic permittivity": "a mean over directions, with 5.1 along a, 4.87 along b and 4.99 along c of the calculated Pnma cell", "refractive index": "a mean over directions, with 2.26 along a, 2.21 along b and 2.23 along c of the calculated Pnma cell"}, "vCPU_hours": 8.1, "longest_run": "HSE06 DFPT permittivity and Born charges with their ground state (20 atoms, 24 k-points, spin-polarised): 14 min on 32 vCPUs (Intel Xeon)", "time_is_shared_with": ["r²SCAN+U, with HSE06's ε∞"]}, {"method": "HSE06", "program": "dft", "structure_from": "HSE06", "calculation": "the dielectric response", "magnetic_order_of_its_ground_state": "antiferromagnetic", "qualified_as": {"refractive index": "of the electrons alone, at long wavelengths", "birefringence": "of the electrons alone, at long wavelengths; in size"}, "values": {"static permittivity": 25.6, "electronic permittivity": 4.98, "refractive index": 2.23, "birefringence": 0.0507}, "details": {"static permittivity": "a mean over directions, with 23.6 along a, 27.1 along b and 26.1 along c of the calculated Pnma cell", "electronic permittivity": "a mean over directions, with 5.09 along a, 4.87 along b and 4.99 along c of the calculated Pnma cell", "refractive index": "a mean over directions, with 2.26 along a, 2.21 along b and 2.23 along c of the calculated Pnma cell"}, "vCPU_hours": 23, "longest_run": "HSE06 DFPT Γ-point phonons with their ground state (20 atoms, 24 k-points, spin-polarised): 30 min on 32 vCPUs (AMD EPYC)"}, {"method": "HSE06", "program": "dft", "structure_from": "r²SCAN", "calculation": "the dielectric response", "magnetic_order_of_its_ground_state": "antiferromagnetic", "qualified_as": {"electronic permittivity": "on the structure from r²SCAN", "refractive index": "on the structure from r²SCAN, of the electrons alone, at long wavelengths", "birefringence": "on the structure from r²SCAN, of the electrons alone, at long wavelengths; in size"}, "values": {"electronic permittivity": 4.99, "refractive index": 2.23, "birefringence": 0.0512}, "details": {"electronic permittivity": "a mean over directions, with 5.1 along a, 4.88 along b and 4.98 along c of the calculated Pnma cell", "refractive index": "a mean over directions, with 2.26 along a, 2.21 along b and 2.23 along c of the calculated Pnma cell"}, "vCPU_hours": 5.5, "longest_run": "HSE06 DFPT permittivity and Born charges with their ground state (20 atoms, 24 k-points, spin-polarised): 8.8 min on 32 vCPUs (Intel Xeon)", "time_is_shared_with": ["r²SCAN, with HSE06's ε∞"]}, {"method": "HSE06", "program": "dft", "structure_from": "r²SCAN+rVV10", "calculation": "the dielectric response", "magnetic_order_of_its_ground_state": "antiferromagnetic", "qualified_as": {"electronic permittivity": "on the structure from r²SCAN+rVV10", "refractive index": "on the structure from r²SCAN+rVV10, of the electrons alone, at long wavelengths", "birefringence": "on the structure from r²SCAN+rVV10, of the electrons alone, at long wavelengths; in size"}, "values": {"electronic permittivity": 4.99, "refractive index": 2.23, "birefringence": 0.051}, "details": {"electronic permittivity": "a mean over directions, with 5.11 along a, 4.88 along b and 4.98 along c of the calculated Pnma cell", "refractive index": "a mean over directions, with 2.26 along a, 2.21 along b and 2.23 along c of the calculated Pnma cell"}, "vCPU_hours": 5.4, "longest_run": "HSE06 DFPT permittivity and Born charges with their ground state (20 atoms, 24 k-points, spin-polarised): 9.4 min on 32 vCPUs (Intel Xeon)", "time_is_shared_with": ["r²SCAN+rVV10, with HSE06's ε∞"]}, {"method": "HSE06", "program": "dft", "structure_from": "r²SCAN+D3", "calculation": "the dielectric response", "magnetic_order_of_its_ground_state": "antiferromagnetic", "qualified_as": {"electronic permittivity": "on the structure from r²SCAN+D3", "refractive index": "on the structure from r²SCAN+D3, of the electrons alone, at long wavelengths", "birefringence": "on the structure from r²SCAN+D3, of the electrons alone, at long wavelengths; in size"}, "values": {"electronic permittivity": 4.99, "refractive index": 2.23, "birefringence": 0.051}, "details": {"electronic permittivity": "a mean over directions, with 5.11 along a, 4.88 along b and 4.98 along c of the calculated Pnma cell", "refractive index": "a mean over directions, with 2.26 along a, 2.21 along b and 2.23 along c of the calculated Pnma cell"}, "vCPU_hours": 4.4, "longest_run": "HSE06 DFPT permittivity and Born charges with their ground state (20 atoms, 24 k-points, spin-polarised): 7.5 min on 32 vCPUs (AMD EPYC)", "time_is_shared_with": ["r²SCAN+D3, with HSE06's ε∞"]}, {"method": "HSE06", "program": "dft", "structure_from": "r²SCAN+D4", "calculation": "the dielectric response", "magnetic_order_of_its_ground_state": "antiferromagnetic", "qualified_as": {"electronic permittivity": "on the structure from r²SCAN+D4", "refractive index": "on the structure from r²SCAN+D4, of the electrons alone, at long wavelengths", "birefringence": "on the structure from r²SCAN+D4, of the electrons alone, at long wavelengths; in size"}, "values": {"electronic permittivity": 4.99, "refractive index": 2.23, "birefringence": 0.0512}, "details": {"electronic permittivity": "a mean over directions, with 5.11 along a, 4.88 along b and 4.98 along c of the calculated Pnma cell", "refractive index": "a mean over directions, with 2.26 along a, 2.21 along b and 2.23 along c of the calculated Pnma cell"}, "vCPU_hours": 5.1, "longest_run": "HSE06 DFPT permittivity and Born charges with their ground state (20 atoms, 24 k-points, spin-polarised): 8.7 min on 32 vCPUs (AMD EPYC)", "time_is_shared_with": ["r²SCAN+D4, with HSE06's ε∞"]}, {"method": "HSE06+D3", "program": "dft", "structure_from": "HSE06+D3", "calculation": "the dielectric response", "magnetic_order_of_its_ground_state": "antiferromagnetic", "qualified_as": {"refractive index": "of the electrons alone, at long wavelengths", "birefringence": "of the electrons alone, at long wavelengths; in size"}, "values": {"static permittivity": 23.4, "electronic permittivity": 4.99, "refractive index": 2.23, "birefringence": 0.0506}, "details": {"static permittivity": "a mean over directions, with 21.9 along a, 24.3 along b and 24.1 along c of the calculated Pnma cell", "electronic permittivity": "a mean over directions, with 5.11 along a, 4.88 along b and 4.99 along c of the calculated Pnma cell", "refractive index": "a mean over directions, with 2.26 along a, 2.21 along b and 2.23 along c of the calculated Pnma cell"}, "vCPU_hours": 25, "longest_run": "HSE06+D3 DFPT Γ-point phonons with their ground state (20 atoms, 24 k-points, spin-polarised): 37 min on 32 vCPUs (AMD EPYC)"}, {"method": "HSEsol", "program": "dft", "structure_from": "HSEsol", "calculation": "the dielectric response", "magnetic_order_of_its_ground_state": "antiferromagnetic", "qualified_as": {"refractive index": "of the electrons alone, at long wavelengths", "birefringence": "of the electrons alone, at long wavelengths; in size"}, "values": {"static permittivity": 24.1, "electronic permittivity": 5.06, "refractive index": 2.25, "birefringence": 0.0516}, "details": {"static permittivity": "a mean over directions, with 22.6 along a, 25 along b and 24.8 along c of the calculated Pnma cell", "electronic permittivity": "a mean over directions, with 5.18 along a, 4.95 along b and 5.06 along c of the calculated Pnma cell", "refractive index": "a mean over directions, with 2.28 along a, 2.22 along b and 2.25 along c of the calculated Pnma cell"}, "vCPU_hours": 25, "longest_run": "HSEsol DFPT Γ-point phonons with their ground state (20 atoms, 24 k-points, spin-polarised): 36 min on 32 vCPUs (Intel Xeon)"}, {"method": "PBE0", "program": "dft", "structure_from": "PBE0", "calculation": "the dielectric response", "magnetic_order_of_its_ground_state": "antiferromagnetic", "qualified_as": {"refractive index": "of the electrons alone, at long wavelengths", "birefringence": "of the electrons alone, at long wavelengths; in size"}, "values": {"static permittivity": 25.6, "electronic permittivity": 4.95, "refractive index": 2.22, "birefringence": 0.0497}, "details": {"static permittivity": "a mean over directions, with 23.6 along a, 27 along b and 26.1 along c of the calculated Pnma cell", "electronic permittivity": "a mean over directions, with 5.05 along a, 4.83 along b and 4.96 along c of the calculated Pnma cell", "refractive index": "a mean over directions, with 2.25 along a, 2.2 along b and 2.23 along c of the calculated Pnma cell"}, "vCPU_hours": 25, "longest_run": "PBE0 DFPT Γ-point phonons with their ground state (20 atoms, 24 k-points, spin-polarised): 35 min on 32 vCPUs (AMD EPYC)"}]}, "without_a_value": [{"methods": ["the dielectric response, on r²SCANh"], "why": "It ran, and gave no value of this that we count. Its report says: A magnet's response isn't set up here in r²SCANh."}, {"methods": ["the dielectric response, on r²SCAN0"], "why": "It ran, and gave no value of this that we count. Its report says: A magnet's response isn't set up here in r²SCAN0."}, {"methods": ["the dielectric response, on LDA"], "why": "Our set-up doesn't run it: A permittivity needs an insulator, and this crystal has no gap, or almost none. That goes by its ground state in LDA, and not by the real crystal."}]}